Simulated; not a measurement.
{"formula": "C30H28B2N2O4", "space_group": "P-1", "property": "relaxed structure and formation energy", "method": {"name": "r²SCAN+rVV10", "program": "dft", "known_error": "On molecular and organic crystals with hydrogen in our tests, none with a Hubbard U, it put 14 formation energies 0.1 eV per atom below their measured enthalpies, and made volumes 5% too small, on average. Its competing phases and elements may have used any of our builds. Put on one zero, their energies agreed within 0.13 meV per atom in nine of ten, but about one magnetic run in fifty ended in another state."}, "notes": ["The hull is built from a list of measured and predicted phases of these elements, in the same method. Most of those were relaxed by a learned potential and then loosely by DFT, which in a few left the potential's cell as it was.", "The formation energy leaves out zero-point energy, which matters with so much hydrogen.", "The cohesive energy is relative to free atoms, and not to free molecules.", "An organic compound can lie far above the hull and still keep, since its bonds change only over high barriers.", "The groups are judged by their atoms' distances, and leave out bonds to metals.", "A label such as C1 counts that element's sites, in the structure's order.", "The formation energy is relative to graphite, H₂ molecules, α-rhombohedral B, O₂ molecules and N₂ molecules.", "Our list of phases has no other structure of this formula, so none was compared.", "In a crystal of molecules, the gap in r²SCAN+rVV10 was typically 35 to 45% narrower than by G₀W₀ in our tests."], "values": {"formation_energy_eV_per_atom": -0.196, "energy_above_hull_meV_per_atom": 200, "cohesive_energy_eV_per_atom": 5.2, "band_gap_eV": 2.57, "gap_is_direct": false, "least_direct_gap_eV": 2.6, "density_g_per_cm3": 1.43, "volume_Å3_per_atom": 8.81, "magnetic_order": "none", "covalent_groups_of_non_metals_per_formula_unit": {"C30H28B2N2O4": 1}, "dimensions_of_bonding": 0, "is_polar": false, "nearest_neighbours_Å": {"C–H": 1.08, "C–N": 1.29, "C–O": 1.32, "C–C": 1.38, "B–O": 1.44}, "neighbours": {"C1, C2, C3, C5, C7, C10, C11, C14 and C15": "1 H at 1.08 to 1.09 Å and 2 C at 1.38 to 1.40 Å (C–C–C 119 to 122°)", "C4": "2 H at 1.09 Å (109° apart), 1 N at 1.46 Å and 1 C at 1.52 Å (N–C–C 113°)", "C6": "1 H at 1.09 Å, 1 N at 1.29 Å and 1 C at 1.42 Å (N–C–C 123°)", "C8": "2 C at 1.40 Å (117° apart) and 1 B at 1.61 Å", "C9": "3 C (1 at 1.40, 1 at 1.41 and 1 at 1.42 Å)", "C12": "2 H at 1.10 Å (109° apart), 1 O at 1.41 Å and 1 C at 1.52 Å (O–C–C 109°)", "C13": "1 O at 1.32 Å and 2 C at 1.40 and 1.41 Å", "H1, H2, H3, H4, H5, H6, H7, H8, H9, H10, H11, H12, H13 and H14": "1 C at 1.08 to 1.10 Å", "B": "2 O at 1.44 and 1.50 Å, 1 N at 1.61 Å and 1 C at 1.61 Å", "O1 and O2": "1 C at 1.32 to 1.41 Å and 1 B at 1.44 to 1.50 Å (C–O–B 119 to 126°)", "N": "2 C at 1.29 and 1.46 Å and 1 B at 1.61 Å"}, "lowest_mixture_of_other_formulas": [{"formula": "CH4", "space_group": "I-43m", "share_of_atoms": 0.379, "formation_energy_eV_per_atom": -0.258, "structure_is_from": "the Materials Project"}, {"formula": "C", "share_of_atoms": 0.379}, {"formula": "NH4B3O5", "space_group": "C2/c", "share_of_atoms": 0.131, "formation_energy_eV_per_atom": -1.793, "structure_is_from": "the Materials Project"}, {"formula": "NH3·H2O", "space_group": "Pbca", "share_of_atoms": 0.071, "formation_energy_eV_per_atom": -0.675}, {"formula": "NH3", "space_group": "P2_13", "share_of_atoms": 0.04, "formation_energy_eV_per_atom": -0.365, "structure_is_from": "the Materials Project"}], "energy_above_that_mixture_meV_per_atom": 200}, "structure": {"cell": {"a": 7.577, "b": 9.02, "c": 10.26, "alpha": 112.48, "beta": 98.6, "gamma": 109.09}, "sites": [["C", "2i", 0.0143, 0.3146, 0.3127], ["C", "2i", 0.0479, 0.852, 0.8068], ["C", "2i", 0.0674, 0.0545, 0.187], ["C", "2i", 0.1622, 0.8684, 0.4368], ["C", "2i", 0.1923, 0.3868, 0.4236], ["C", "2i", 0.2087, 0.677, 0.2244], ["C", "2i", 0.2287, 0.4544, 0.0029], ["C", "2i", 0.2448, 0.122, 0.2985], ["C", "2i", 0.2686, 0.631, 0.0952], ["C", "2i", 0.2766, 0.4097, 0.8731], ["C", "2i", 0.3046, 0.2902, 0.4166], ["C", "2i", 0.3219, 0.9809, 0.5867], ["C", "2i", 0.3579, 0.7647, 0.0557], ["C", "2i", 0.3685, 0.5434, 0.836], ["C", "2i", 0.4092, 0.7185, 0.9248], ["H", "2i", 0.018, 0.9254, 0.0926], ["H", "2i", 0.0768, 0.6134, 0.6812], ["H", "2i", 0.0676, 0.9352, 0.4269], ["H", "2i", 0.0726, 0.7407, 0.4288], ["H", "2i", 0.129, 0.5719, 0.2492], ["H", "2i", 0.1862, 0.9092, 0.8941], ["H", "2i", 0.1607, 0.3553, 0.0371], ["H", "2i", 0.2438, 0.5187, 0.5149], ["H", "2i", 0.2479, 0.2738, 0.8026], ["H", "2i", 0.2489, 0.9944, 0.6725], ["H", "2i", 0.4106, 0.5097, 0.7356], ["H", "2i", 0.4043, 0.1127, 0.5982], ["H", "2i", 0.4425, 0.3462, 0.5039], ["H", "2i", 0.4788, 0.821, 0.8947], ["B", "2i", 0.3658, 0.0036, 0.2899], ["O", "2i", 0.387, 0.9298, 0.1376], ["O", "2i", 0.4454, 0.8957, 0.5974], ["N", "2i", 0.2405, 0.8378, 0.3118]], "relaxed_in": "r²SCAN+rVV10", "before_relaxation": {"source": "a measured one from the Crystallography Open Database", "space_group": "P-1", "cell": {"a": 7.835, "b": 9.068, "c": 10.33, "alpha": 112.64, "beta": 99.07, "gamma": 108.57}, "sites": [["C", "2i", 0.022, 0.316, 0.3162], ["C", "2i", 0.0388, 0.8488, 0.8015], ["C", "2i", 0.0722, 0.0569, 0.1917], ["C", "2i", 0.1724, 0.8707, 0.4418], ["C", "2i", 0.1946, 0.3871, 0.4257], ["C", "2i", 0.2106, 0.6796, 0.225], ["C", "2i", 0.2299, 0.4578, 0.0024], ["C", "2i", 0.2456, 0.1232, 0.3014], ["C", "2i", 0.2672, 0.6337, 0.0951], ["C", "2i", 0.278, 0.4146, 0.8747], ["C", "2i", 0.3029, 0.2895, 0.4179], ["C", "2i", 0.3302, 0.9807, 0.5891], ["C", "2i", 0.3538, 0.7659, 0.0572], ["C", "2i", 0.3655, 0.5458, 0.8388], ["C", "2i", 0.4046, 0.7209, 0.9282], ["H", "2i", 0.0289, 0.9438, 0.1099], ["H", "2i", 0.0538, 0.6197, 0.6779], ["H", "2i", 0.088, 0.931, 0.4367], ["H", "2i", 0.0957, 0.7563, 0.4355], ["H", "2i", 0.1457, 0.5885, 0.2468], ["H", "2i", 0.156, 0.8978, 0.8776], ["H", "2i", 0.1712, 0.3688, 0.0283], ["H", "2i", 0.239, 0.5018, 0.5057], ["H", "2i", 0.2515, 0.2958, 0.8116], ["H", "2i", 0.2754, 0.9958, 0.6709], ["H", "2i", 0.3996, 0.5154, 0.751], ["H", "2i", 0.4029, 0.0985, 0.5997], ["H", "2i", 0.4194, 0.3386, 0.4948], ["H", "2i", 0.4651, 0.8088, 0.9017], ["B", "2i", 0.3642, 0.0054, 0.2915], ["O", "2i", 0.3811, 0.9314, 0.1397], ["O", "2i", 0.4523, 0.8954, 0.596], ["N", "2i", 0.2436, 0.8388, 0.3138]]}}, "measured": ["Measured at 149 K: a = 7.835 Å, b = 9.068 Å, c = 10.330 Å, α = 112.64°, β = 99.07° and γ = 108.57° (Yeung et al., Dalton Transactions, 2022; COD 7710587). The relaxed volume is 4.4% smaller. In the measured cell, the relaxed fractional coordinates put every atom but H within 0.08 Å of its measured place, and every H within 0.24 Å. A measured place of H is often rough, above all where it was found with X-rays, which hardly see H and put it too near the atom that it is bonded to."], "notes_on_the_results": {"notes": ["DFT reaches this structure both by itself and after a learned potential has taken the relaxation's first steps. No distortion of lower symmetry was looked for, except any that an order of spins or orbitals brings, so the crystal may be unstable against one.", "The strongest bonds, judged by their lengths, form separate C₃₀H₂₈B₂O₄N₂ groups, and the shortest contact between those is H–H at 2.14 Å. Between atoms other than H it is C–C at 3.24 Å.", "No moments survive from a start with parallel spins.", "The band gap is indirect, from the zone-boundary point k = (0.5, −0.5, 0.5) to a point near k = (0.11, −0.5, 0.23). The least direct gap lies at a point near k = (0.14, −0.5, 0.31). Here k is in the reciprocal axes of the conventional cell."]}, "run_times": {"relaxation_and_ground_state": ["The learned potential PET-MAD, first guess at the structure, which DFT may not use (66 atoms): 48 s on 4 vCPUs (AMD EPYC).", "r²SCAN+rVV10 single point, 2 runs (66 atoms, 18 k-points, spin-polarised): 19 s each on 16 vCPUs (Intel Xeon).", "r²SCAN+rVV10 relaxation, 4 runs (66 atoms): from 12 s (18 k-points, 2 steps) to 36 s (80 k-points, 2 steps) on 16 vCPUs (Intel Xeon), summing to 1.8 min.", "r²SCAN+rVV10 single point with band energies, 4 runs (66 atoms, 18 k-points): from 14 s (bands at 15 k-points) to 32 s (bands at 52 k-points) on 16 vCPUs (Intel Xeon), summing to 81 s.", "Together these used 64 vCPU-minutes."]}}